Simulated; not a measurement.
{"property": "migration barrier of a dopant or an impurity", "host": "SiO2", "host_structure": "α-quartz", "guest": "P", "defect": "interstitial P", "charge": 1, "unpaired_electrons": 0, "choice_of_charge": "A rough first look in r²SCAN tried the charges +5, +3, +1 and −1. This one was taken as the lowest of those over part of the gap. It needn't be the stable one at a given Fermi level.", "definition": "The highest point of the lowest path that was found on which the guest can travel without end in at least one direction, counted from the defect's lowest form (a form is a relaxed local minimum), at a fixed charge and spin. As for diffusion in equilibrium, the path needn't pass through that form, though a guest that starts there has to get out of it first. The guest may take a host atom's site while that atom stays beside it (within 3.3 Å for the lowest form, unless the path has a lower one, and about 4.7 Å on the way, or 0.3 Å more in the larger cell). It leaves out the energy to form the defect, and any trapping at others.", "method": "Plane-wave PAW DFT in our DFT code, on the host's r²SCAN lattice, with the supercell fixed and all atoms free. Forms were relaxed from many starts and joined by climbing-image elastic bands, in r²SCAN at 420 eV, in 72 sites with one mean-value k-point. The search then went on from its low forms and hops in 243 sites with the Γ point. In all it took 168 relaxations and 186 bands in r²SCAN. r²SCAN's barrier is from single points on the deciding structures, at 520 eV with one mean-value k-point. HSE06's adds to each of those the change from r²SCAN to HSE06 in the 72-site cell, where both relaxed the forms and the bands. HSE06 had no search of its own. The barrier has no spin polarisation. Single points at 420 eV, with the searches' k-points, then tested the lowest form and the highest saddle against r²SCAN's triplet and, if that lay under 2.5 eV above, against a start with opposite spins. Warnings about magnetism can come from those. A charged cell has a uniform background, and no correction, which would nearly cancel in a barrier. There is no zero-point, thermal, spin–orbit or added dispersion term.", "known_errors": "Against measured barriers of interstitials, r²SCAN missed 13 in covalent semiconductors, mostly silicon, by 0.11 eV on average (at worst 0.75 too low); 5 of H, Li and He in TiO₂, SnO₂ and In₂O₃ by 0.42 eV on average (at worst 1.15 too low); and 10 loosely measured ones, most in nitrides, by 0.43 eV on average (at worst 1.15 too low). HSE06 did about as well. None was of a halogen or in HfO₂, ZrO₂ or Al₂O₃, and a measured barrier can include trapping or be along a harder direction. The search can miss a lower form or path. A second one, with other random starts and twice the effort, moved 3 of 97 barriers by over 0.1 eV. VASP, on the same structures, came within 0.02 eV of 18 r²SCAN barriers of closed-shell defects in hosts with a gap, on average, and 0.11 at worst.", "doubts": ["Some of these results are doubtful; see the notes after them."], "migration_barrier_eV": {"r2SCAN": 0.98, "HSE06": 1.02}, "r2SCAN_barrier_is_for_travel": "along [0 0 1]", "directions": {"about": "These are r²SCAN's as relaxed, and those by extent count from form A. Directions and planes are in the conventional cell, and stand for their equivalents, which together may span more dimensions than one path does. All but the lowest had a lighter search, and so are upper bounds.", "r2SCAN_barriers_by_extent_of_travel_eV": {"along [0 0 1]": 0.98, "in all three dimensions": 1.11}}, "path": {"about": "Structures and energies here are r²SCAN's as relaxed, before the final single points, and energies count from form A. A letter stands for all of a form's copies by symmetry, and a hop may be taken either way. Up to five of the lowest forms are listed, with those on the path. Other atoms than those named may lie well off their sites.", "forms": {"A": {"r2SCAN_energy_eV": 0.0, "is": "P between the sites. Nearest to the guest are 1 O at 1.60 Å and 1 O at 1.96 Å."}, "B": {"r2SCAN_energy_eV": 0.07, "is": "P between the sites. Nearest to the guest are 1 O at 1.60 Å and 1 O at 2.06 Å."}, "C": {"r2SCAN_energy_eV": 0.07, "is": "P 0.9 Å from a site of O. Nearest to the guest are 1 O at 1.57 Å."}, "D": {"r2SCAN_energy_eV": 0.08, "is": "P 0.9 Å from a site of O. Nearest to the guest are 1 O at 1.57 Å."}, "E": {"r2SCAN_energy_eV": 0.12, "is": "P between the sites. Nearest to the guest are 1 O at 1.59 Å and 1 O at 1.92 Å."}, "F": {"r2SCAN_energy_eV": 0.45, "is": "P between the sites, with a displaced O atom 1.6 Å from it. Nearest to the guest are 2 O at 1.62 to 1.64 Å."}, "G": {"r2SCAN_energy_eV": 0.53, "is": "P between the sites. Nearest to the guest are 1 O at 1.63 Å."}, "H": {"r2SCAN_energy_eV": 0.63, "is": "P between the sites. Nearest to the guest are 2 O at 1.60 to 1.64 Å."}}, "hops": [{"hop": 1, "between": ["E", "A"], "largest_moves": "O by 1.9 Å and P by 0.9 Å", "r2SCAN_energies_along_it_eV": [0.12, 0.14, 0.43, 0.72, 0.92, 0.95, 0.98, 0.64, 0.4, 0.11, 0.0], "is_the_highest": true}, {"hop": 2, "between": ["D", "E"], "largest_moves": "O by 1.3 Å", "r2SCAN_energies_along_it_eV": [0.08, 0.1, 0.17, 0.18, 0.15, 0.12]}, {"hop": 3, "between": ["D", "D"], "largest_moves": "P by 2.3 Å", "r2SCAN_energies_along_it_eV": [0.08, 0.16, 0.74, 0.98, 0.68, 0.19, 0.08]}, {"hop": 4, "between": ["A", "F"], "largest_moves": "O by 1.7 Å, Si by 1.5 Å and P by 0.6 Å", "r2SCAN_energies_along_it_eV": [0.0, 0.04, 0.16, 0.23, 0.43, 0.53, 0.59, 0.62, 0.85, 0.57, 0.45]}, {"hop": 5, "between": ["F", "H"], "largest_moves": "Si by 1.7 Å and P by 0.6 Å", "r2SCAN_energies_along_it_eV": [0.45, 0.52, 0.73, 0.84, 0.79, 0.7, 0.63]}, {"hop": 6, "between": ["H", "G"], "largest_moves": "Si by 1.3 Å and P by 0.5 Å", "r2SCAN_energies_along_it_eV": [0.63, 0.7, 0.89, 0.62, 0.55, 0.53]}, {"hop": 7, "between": ["A", "G"], "largest_moves": "P by 1.9 Å", "r2SCAN_energies_along_it_eV": [0.0, 0.11, 0.37, 0.51, 0.53, 0.6, 0.58, 0.53]}], "a_sequence_of_hops_that_repeats": [1, 2, 3, 2, 1, 4, 5, 6, 7], "at_the_highest_saddle": "Nearest to the guest are 1 O at 1.68 Å."}, "r2SCAN_as_relaxed_by_sites_in_the_supercell_eV": {"72": 1.05, "243": 0.98}, "structures": {"about": "The cells are the host's r²SCAN ones. The atoms are those within 4.5 Å of the guest, in Å from it, as r²SCAN relaxed them. The saddle needn't lie beside the lowest form.", "space_group": "P3_221 (154)", "conventional_cell_ang": [[4.921, 0.0, 0.0], [-2.46, 4.262, 0.0], [0.0, 0.0, 5.416]], "supercell_ang": [[-7.381, 12.785, 0.0], [-7.381, -12.785, 0.0], [0.0, 8.523, 16.249]], "lowest_form": ["P 0.00 0.00 0.00", "O -0.57 -1.28 0.77", "O -0.85 1.43 1.05", "Si -1.66 -0.11 -1.48", "O 1.65 1.40 1.90", "Si 0.16 1.50 2.49", "Si 0.12 -2.75 1.00", "O -0.86 0.42 -2.77", "O -2.74 0.81 -0.69", "O 2.86 0.80 -0.42", "Si -2.49 1.75 0.61", "O 0.16 2.64 -1.75", "O -2.28 -1.55 -1.77", "O -0.27 0.19 3.28", "O 1.61 -2.46 1.50", "Si 2.68 1.91 0.73", "O 2.62 -1.49 -1.69", "Si 0.00 1.76 -3.11", "O 0.15 -3.56 -0.39", "O 2.04 3.22 0.05", "Si 3.67 -0.43 -1.05", "O -3.31 1.34 1.91", "O -0.89 -3.37 2.08", "Si 1.10 3.82 -1.12", "O 1.46 1.35 -3.64", "O -3.25 -2.31 1.34", "O -2.77 3.25 0.12", "O -0.04 2.82 3.38", "Si -2.34 -2.83 2.58"], "highest_saddle": ["P 0.00 0.00 0.00", "O -1.04 -1.21 0.53", "O -0.53 2.01 0.49", "Si 0.60 -1.63 1.52", "O 2.43 -0.07 -1.13", "O 0.83 1.91 -1.79", "O 1.86 -2.05 0.58", "Si -2.35 -1.64 -0.47", "Si 1.62 0.60 -2.37", "Si 0.55 2.85 -0.52", "O -2.79 -0.21 -1.04", "O 0.78 -0.79 2.88", "O 0.63 -0.48 -3.02", "O -2.45 1.04 1.96", "Si 2.95 -1.48 -0.50", "O 2.44 1.11 2.04", "Si -1.97 2.42 1.29", "O -1.88 -2.61 -1.62", "O 1.88 3.06 0.35", "O 0.00 -3.06 1.98", "Si 1.65 0.51 3.32", "O -3.31 -2.29 0.61", "Si 2.96 2.50 1.42", "O -2.97 2.95 0.15", "Si -3.52 0.53 -2.30", "O -2.42 1.13 -3.31", "O 0.64 1.62 3.89", "O -0.13 4.21 -0.98", "O 3.07 -2.55 -1.68", "Si -0.91 -3.74 -2.27", "Si 0.55 -1.70 -4.09", "O -0.02 -4.35 -1.08"]}, "notes_on_the_results": {"doubts": ["The lowest form's or the saddle's largest moves, in the smaller cell and then in HSE06, add up to over 0.8 Å, so HSE06's value is less sure."]}, "warnings_in_any_run_including_those_set_aside": {"cutoff_below_recommended": "The cutoff of 420 eV is below the recommended 500 eV.", "barrier_in_doubt": "The path is highest at an end point, so it has no barrier, to the accuracy of force_tolerance.", "neb_end_point": "The last end point has a residual force of 0.117 eV/Å, so the barrier from this end point is underestimated.", "lost_moment": "An atom or the cell lost its initial magnetic moment."}, "run_times": ["a first look at one charge, with several r²SCAN relaxations side by side, in our DFT code (73 atoms): 191 s on 16 vCPUs (AMD EPYC).", "a stretch of the search, which is many r²SCAN relaxations and elastic bands, in our DFT code, 8 runs (73 to 244 atoms): 1,252 to 7,376 s each on 16 vCPUs (AMD EPYC).", "r²SCAN single point, in our DFT code, 2 runs (73 atoms): 13 to 14 s each on 16 vCPUs (AMD EPYC).", "r²SCAN single point, at the higher cutoff and on the finer mesh, in our DFT code, 8 runs (244 atoms): 44 to 57 s each on 16 vCPUs (AMD EPYC).", "relaxations in r²SCAN and then in HSE06, in our DFT code, 3 runs (73 atoms): 54 to 88 s each on 16 vCPUs (AMD EPYC).", "elastic bands in r²SCAN and then in HSE06, with their ends' relaxations, in our DFT code, 5 runs (73 atoms): 175 to 939 s each on 16 vCPUs (AMD EPYC).", "HSE06 single point, in our DFT code (73 atoms): 36 s on 16 vCPUs (AMD EPYC).", "r²SCAN single points that test a closed shell against spin-polarised states, in our DFT code (244 atoms): 228 s on 16 vCPUs (AMD EPYC).", "r²SCAN and HSE06 single points that test a closed shell against spin-polarised states, in our DFT code, 2 runs (73 atoms): 119 to 201 s each on 16 vCPUs (AMD EPYC)."]}